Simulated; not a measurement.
{"formula": "WOCl4", "space_group": "I4", "property": "the optical frequencies, with the atoms that move in each", "method": {"name": "lattice dynamics at Γ, starting from the crystal as relaxed in rVV10", "program": "VASP 6.6.1", "run_in": "rVV10", "as_run": ["VASP calculated the vibrations at Γ from displacements in rVV10, for the relaxed crystal."], "in_general": "The harmonic frequencies at the zone centre of the primitive cell are calculated in the ground state's own method and magnetic order, for a metal or an insulator. They leave out the longitudinal shift, anharmonicity and the rest of the zone, so they can't show that a crystal is stable. Against 15 or more crystals' measurements, r²SCAN's and HSE06's highest frequency was typically 2 or 3% off, more if soft. Our DFT code gives the force constants, or VASP the forces on displaced atoms, from which our own scripts take them. The scripts impose the crystal's symmetry and the acoustic sum rule, and find the modes."}, "notes": ["VASP calculated the vibrations at Γ from displacements in rVV10, for the relaxed crystal."], "values": {"lowest_optical_vibration_at_Γ_in_cm⁻¹": 84, "highest_vibration_at_Γ_without_the_longitudinal_shift_in_cm⁻¹": 764}, "structure": {"cell": {"a": 8.393, "c": 3.933}, "sites": [["W", "2a", 0, 0, 0], ["O", "2a", 0, 0, 0.4489], ["Cl", "8c", 0.072, 0.7348, 0.93]], "relaxed_in": "rVV10", "starting_structure": "a measured one from the Crystallography Open Database"}, "notes_on_the_results": {"notes": ["Optical vibrations at Γ in cm⁻¹, each with the element that has the largest share of its kinetic energy: 84 (100% Cl), 110 (100% Cl), 126 (×2, 92% Cl), 139 (×2, 85% Cl), 153 (59% Cl), 209 (100% Cl), 309 (100% Cl), 319 (×2, 50% O), 349 (×2, 57% Cl), 375 (99% Cl), 764 (94% O). In a polar crystal these are the transverse frequencies.", "Each element's frequency in cm⁻¹, if one of its atoms moved in every primitive cell, all in step, with the other atoms held, as a root mean square over sites and directions: W 190, O 501 and Cl 217. That leaves out the forces between an atom and its own copies, the nearest 3.9 Å away, so an atom that moved alone could be far faster. The root mean square of all the frequencies at Γ, with the three acoustic ones as zero, is 281 cm⁻¹."]}, "run_times": {"this_calculation": ["VASP, rVV10 forces in one displaced cell for Γ phonons, 12 runs (6 atoms, 160 k-points): 58 s to 3.2 min each on 16 vCPUs, summing to 23 min."]}}